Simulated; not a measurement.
{"formula": "MoRu3", "space_group": "P-6m2", "property": "core-level shift in X-ray photoemission", "of": {"line": "Ru 3d", "reference": "ruthenium, in space group 194"}, "method": {"name": "r²SCAN without spin–orbit coupling, with a core electron lifted to the Fermi level on one atom in a supercell of 36 atoms, and the valence electrons relaxed (ΔSCF). Our own script subtracts the reference crystal's result", "program": "VASP 6.6.1", "known_error": "In our tests on 43 lines of metals it missed the measured shifts by 0.3 eV on average, and Pd's and Pt's in intermetallics were about 0.6 too high."}, "notes": ["The sites of Ru are numbered as the structure lists them, and a value without a site is the mean over its atoms.", "A positive shift is a higher binding energy than the reference's. The initial-state part is from the level's depth in the ground state, and the screening part is positive where the hole is screened less well than in the reference. Satellites, vibrations and surfaces are left out.", "The level's depth is from the crystal's own cell, and the screening part from two runs of the supercell with the same settings, with the hole and without. There the hole's atom is a species of its own, and the others may have softer PAW files.", "The reference was calculated at its measured structure."], "caution": "The crystal's structure or ground state is in some doubt; see the notes after the results.", "structure": {"cell": {"a": 2.729, "c": 8.698}, "sites": [["Mo", "1a", 0, 0, 0], ["Ru", "1b", 0, 0, 0.5], ["Ru", "2h", "1/3", "2/3", 0.2559]], "relaxed_in": "r²SCAN", "starting_structure": "an ordered model of a disordered alloy, made by putting other elements into a structure from the Materials Project or the Crystallography Open Database and relaxing it with the learned potential PET-OMat"}, "values": {"binding_energy_from_the_fermi_level_eV": 279.8, "binding_energy_shift_eV": -0.2, "initial_state_part_eV": -0.21, "screening_part_eV": 0.01, "binding_energy_from_the_fermi_level_by_site_eV": {"Ru1": 279.94, "Ru2": 279.73}, "binding_energy_shift_by_site_eV": {"Ru1": -0.06, "Ru2": -0.27}, "initial_state_part_by_site_eV": {"Ru1": -0.05, "Ru2": -0.29}, "screening_part_by_site_eV": {"Ru1": -0.01, "Ru2": 0.01}, "counted_from": "the Fermi level", "reference_counted_from": "the Fermi level"}, "ground_state": {"method": "r²SCAN", "program": "our DFT code", "energy_above_hull_meV_per_atom": 108, "magnetic_order": "none"}, "notes_on_the_results": {"notes": ["The remaining notes are on the crystal's structure and ground state.", "The crystal lies 108 meV per atom above another structure of this formula, one from the Materials Project in space group P6_3/mmc."]}, "run_times": {"this_property": ["VASP, r²SCAN ground state with its core levels, 2 runs: 35 s (2 atoms, 9,216 k-points) and 78 s (4 atoms, 4,608 k-points) on 16 vCPUs (AMD EPYC).", "VASP, r²SCAN ΔSCF core-level binding energy from a ground state and a core-hole run, 3 runs (36 atoms, 4×4×4 k-mesh): 7.2 to 12 min each on 16 vCPUs (AMD EPYC), summing to 28 min.", "Together these used 8.1 vCPU-hours.", "Its runs, timed or not, include those on its reference."]}}